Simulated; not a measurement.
{"formula": "In(SeO4)F", "space_group": "C2/m", "property": "elastic stiffness", "method": {"name": "r²SCAN, from the stresses under small strains with the atoms relaxed, at 0 K", "program": "dft", "known_error": "In our tests of r²SCAN on semiconductors and insulators without moments, the bulk modulus was typically 6% from the measured one (167 crystals), and the shear modulus 4%, mostly too high (57)."}, "notes": ["The remaining notes are on the crystal's structure and ground state.", "The gap in r²SCAN is typically 20 to 30% too narrow, by our tests."], "caution": "Some of these results are doubtful; see the notes after them.", "structure": {"cell": {"a": 8.414, "b": 6.833, "c": 8.265, "beta": 117.86}, "sites": [["In", "4i", 0.0435, 0, 0.2182], ["Se", "4i", 0.3393, 0, 0.6801], ["O", "4i", 0.1443, 0, 0.6779], ["O", "4i", 0.2962, 0, 0.463], ["O", "8j", 0.0366, 0.3115, 0.2135], ["F", "4i", 0.169, 0, 0.0505]], "relaxed_in": "r²SCAN", "starting_structure": "a calculated one from the Alexandria database"}, "values": {"bulk_modulus_GPa": null, "shear_modulus_GPa": null, "young_modulus_GPa": null, "poisson_ratio": null, "elastically_stable": null, "elastic_constants_GPa": null, "density_g_per_cm3": 4.38}, "ground_state": {"method": "r²SCAN", "program": "dft", "energy_above_hull_meV_per_atom": 32, "magnetic_order": "none"}, "notes_on_the_results": {"notes": ["A strain of about 1% moves atoms by up to 0.69 Å, and that cell ends about 19 meV per atom below the relaxed crystal. So the crystal is unstable, or only a small barrier keeps it from a lower structure, and there are no reliable elastic constants. Atoms of the site O1, counting that element's sites in the structure's order, move furthest, one of them roughly along b, under the strain ε₂ = −1%, ε₄ = +1.5% (x along a and y in the plane of a and b).", "A linear fit to the stresses all the same gives, in GPa, C₁₁ = 55.5, C₁₂ = 9.2, C₁₃ = 16.4, C₂₂ = 115, C₂₃ = 23.2, C₃₃ = 68.1, C₄₄ = −5.6, C₅₅ = 10.7, C₆₆ = 1.2, C₁₅ = 2.5, C₂₅ = 1.5, C₃₅ = −5.5, C₄₆ = −19.9 (atoms relaxed under strains of about 1%, x along a and y in the plane of a and b). By those the crystal would be mechanically unstable, but such a fit can't show that it is. These numbers may be far off, and don't count as results.", "That fit includes the lower structure's stress, so its numbers aren't this crystal's."]}, "run_times": {"this_property": ["r²SCAN relaxation in a fixed cell for the elastic constants, 8 runs (14 atoms, 98 k-points): from 12 s (6 steps) to 43 s (9 steps) on 16 vCPUs (AMD EPYC), summing to 2.8 min."]}}